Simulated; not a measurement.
{"formula": "Fe2CoAl", "space_group": "P4mm", "property": "magnetocrystalline anisotropy and orbital moments", "method": {"name": "r²SCAN with spin–orbit coupling, in the projected form, by second variation, summed by tetrahedra", "program": "dft", "known_error": "On 20 ferromagnetic metals in our tests, given their measured structures and orders, it had the measured easy direction for 16 and the anisotropy constant within a factor of two for 10, but another order can reverse its sign. r²SCAN has no unique form for spins that can tilt. On 60 random magnets with small cells, in the DFT code but with smearing, older PAW data and coarser k-meshes, the spin–orbit part in its multicollinear form, which we trust less, differed from the projected form's by a median of 21%, and had the other sign for 6. In the projected form, second variation came within 10% of self-consistent runs for 56 of the 58 of those that had both."}, "notes": ["The anisotropy is for 0 K, and includes the dipolar energy. We haven't tested the orbital moments against measurements.", "The remaining notes are on the crystal's structure and ground state.", "r²SCAN puts the magnetic metals Cr, Fe and Co too low in energy beside many of their compounds, so one that has been made can seem unstable, most of all where that element is among its competing phases.", "r²SCAN can give a metal moments that are too large, or that the real one lacks, and can choose the wrong order."], "caution": "The crystal's structure or ground state is in some doubt; see the notes after the results.", "structure": {"cell": {"a": 2.9, "c": 5.615}, "sites": [["Fe", "1a", 0, 0, 0], ["Fe", "1b", 0.5, 0.5, 0.2456], ["Co", "1a", 0, 0, 0.4828], ["Al", "1b", 0.5, 0.5, 0.7376]], "relaxed_in": "r²SCAN", "starting_structure": "a calculated one from the Alexandria database"}, "values": {"anisotropy_constant_MJ_per_m3": -1.0, "anisotropy_energy_meV_per_magnetic_atom": -0.098, "easy_plane_at_right_angles_to": "c", "direction_is_clear_of_the_k_point_error": true, "orbital_moments_μB": {"spins along c": {"Fe1": 0.081, "Fe2": 0.051, "Co": 0.055}, "spins along [110]": {"Fe1": 0.073, "Fe2": 0.046, "Co": 0.065}}}, "ground_state": {"method": "r²SCAN", "program": "dft", "energy_above_hull_meV_per_atom": 83, "magnetic_order": "antiferromagnetic"}, "notes_on_the_results": {"notes": ["In the calculated order, spins are parallel out to 2.71 Å, and opposed in all of the Co–Fe1 pairs at 2.90 Å and in none at 3.97 Å. An element's sites are numbered as they come in the structure. The real crystal's pattern can be another.", "Spin–orbit coupling is added to the collinear state by second variation. In r²SCAN the spin moments within atomic spheres are Fe1 ±2.45, Fe2 ±2.94, Co ±1.51 μB. The magnetic atoms are taken to be those of Fe1, Fe2 and Co.", "The spins lie in the plane at right angles to c. Along c they cost 0.098 meV per magnetic atom more, so K = −1.00 MJ/m³, to within about 0.31 from the k-points and how they are summed.", "In meV per magnetic atom, the energy along [110] less that along c is made of +0.091 from spin–orbit coupling in second variation with smearing, −0.061 from removing the smearing and −0.127 from the dipolar fields between the atoms (without a sample's shape). Half the change in each element's spin–orbit energy is Fe +0.109, Co −0.021, Al +0.002. That splits what two elements cause together equally between them, and would add up to the first part if second order were exact. The shares leave out what removing the smearing adds, so they are at best a rough guide to which element causes the anisotropy.", "Orbital moments are means over a site's atoms, projected on orthogonalised (Löwdin) atomic orbitals, in second variation, and positive where parallel to the atom's spin.", "The dipolar part is summed over the spin density of the run without spin–orbit coupling. It leaves out each atom's field on itself, taking an atom to be all the points that lie nearest to it. With touching spheres as the atoms, it would be −0.126 meV per magnetic atom, in place of −0.127.", "In its projected form, r²SCAN sees the spin density only along the direction that is being tested, so a tilt of the spins away from that direction has no exchange field.", "The finest k-mesh has 10,800 points. The directions' energies are summed on it by tetrahedra, which have no smearing but converge more slowly with the k-mesh. The density, the spin and orbital moments and the elements' shares have a Gaussian smearing of 0.1 eV. The PAW data and the cutoff, of 561 eV, are the defaults of the DFT code.", "The remaining notes are on the crystal's structure and ground state.", "Another structure of this formula, one from OQMD in space group F-43m, lies 13 meV per atom below the crystal."]}, "run_times": {"this_property": ["r²SCAN single point (8 atoms, 400 k-points, spin-polarised): 14 s on 4 vCPUs (Intel Xeon).", "NumPy and SciPy, dipolar sum over the spin density: 2 s on 4 vCPUs (Intel Xeon).", "r²SCAN single point with force-theorem magnetic anisotropy, continued from the converged state, 2 runs (8 atoms, 400 k-points, spin-polarised): 2.1 min (3,200-point k-mesh for the non-self-consistent bands) and 5.0 min (10,800-point k-mesh for the non-self-consistent bands) on 4 vCPUs (Intel Xeon).", "Together these used 29 vCPU-minutes."]}}